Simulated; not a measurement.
{"formula": "Bi2NiTiO6", "space_group": "P2_1/c", "property": "band gap and magnetic moments under pressure", "method": {"name": "r²SCAN+U (U = 2.4 eV on Ni and 1.4 eV on Ti), from cells of slightly less and more volume with the shape and atoms relaxed, at 0 K", "program": "dft", "known_error": "In our tests of r²SCAN on nine mostly stiff crystals without moments, the gap's dE/d ln V was on average 1.0 eV from the measured one and its dE/dP 7 meV per GPa, though a soft crystal's error per GPa can be many times that, and those tests say nothing of a magnet's slopes."}, "notes": ["The slopes leave out spin–orbit coupling, which can change them.", "The remaining notes are on the crystal's structure and ground state.", "In our tests on oxides of divalent Mn or Ni, the gap in r²SCAN with a U was mostly too narrow, by up to 1.8 eV.", "With spin–orbit coupling a gap in r²SCAN+U is usually too narrow, so it needn't be nearer the real one than the gap without.", "r²SCAN+U can choose the wrong magnetic order, or give one to a crystal that really has none."], "caution": "Some of these results are doubtful; see the notes after them.", "values": {"gap_slope_with_pressure_meV_per_GPa": -1.9, "gap_slope_with_log_volume_eV": 0.33, "least_direct_gap_slope_with_log_volume_eV": -0.03, "log_moment_slope_with_log_volume": 0.02, "hydrostatic_bulk_modulus_GPa": 173}, "structure": {"cell": {"a": 5.427, "b": 5.673, "c": 9.455, "beta": 124.51}, "sites": [["Bi", "4e", 0.2405, 0.0498, 0.7491], ["Ni", "2a", 0, 0, 0], ["Ti", "2d", 0.5, 0, 0.5], ["O", "4e", 0.1563, 0.1886, 0.4551], ["O", "4e", 0.2675, 0.7074, 0.4515], ["O", "4e", 0.3542, 0.0294, 0.2558]], "relaxed_in": "r²SCAN+U (U = 2.4 eV on Ni and 1.4 eV on Ti)", "starting_structure": "a calculated one from the Alexandria database"}, "ground_state": {"method": "r²SCAN+U", "program": "dft", "energy_above_hull_meV_per_atom": 37, "band_gap_eV": 2.61, "band_gap_with_spin_orbit_eV": 2.27, "magnetic_order": "antiferromagnetic"}, "notes_on_the_results": {"notes": ["With 2% less and more volume (steps of 0.02 in ln V), and the shape and atoms relaxed, in the same magnetic order, the pressure changes by +3.62 and −3.30 GPa, which is a bulk modulus of 173 GPa. Each 1% of volume changes a by 0.30%, b by 0.37% and c by 0.32%, and the angles too.", "The r²SCAN+U gap changes by −7 meV when squeezed and by +6 meV when stretched, so dE/d ln V is 0.33 eV and dE/dP is −1.9 meV per GPa.", "The least direct gap changes by −1 meV when squeezed and by −2 meV when stretched, so its dE/d ln V is −0.03 eV and its dE/dP is 0.1 meV per GPa. The two sides differ, so that slope is rough.", "The integral of the spin density's size, which is 0.20 μB per atom, changes by −0.03% when squeezed and by +0.03% when stretched, so d ln m/d ln V is 0.02.", "A slope of under 1 eV in the volume is within the method's error, so even its sign is unsure.", "The remaining notes are on the crystal's structure and ground state.", "The ground state's band edges weren't searched for again with spin–orbit coupling, so its gap with that may be too wide."]}, "run_times": {"this_property": ["r²SCAN+U relaxation in a fixed cell, 7 runs (40 atoms, 96 k-points, spin-polarised): from 57 s (2 steps) to 3.6 min (6 steps) on 16 vCPUs, summing to 14 min.", "r²SCAN+U single point with band energies, 3 runs (40 atoms, 96 k-points, bands at 72 k-points, spin-polarised): 76 to 95 s each on 16 vCPUs, summing to 4.3 min.", "Together these used 4.9 vCPU-hours."]}}